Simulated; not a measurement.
{"formula": "Rb2PbPu3O12", "space_group": "P-1", "property": "relaxed structure and formation energy", "method": {"name": "r²SCAN+U (U = 1 eV on Pu)", "program": "dft", "known_error": "On 18 oxides and halides of Np and Pu in our tests, each left out of the fit of its elements' energies, it missed measured formation enthalpies by 0.04 eV per atom on average, but, partly against estimated enthalpies, it put some halides 0.05 to 0.27 too low."}, "notes": ["A learned potential took the relaxation's first steps, and DFT finished it. No distortion of lower symmetry was looked for, except any that an order of spins or orbitals brings, so the crystal may be unstable against one.", "The values with spin–orbit coupling rest on a further run, with no atom moved and the spins started along c. All the others leave it out. Without spin–orbit coupling, the formation energy of a compound of Pb or Bi is probably too low.", "The hull is built from a list of measured and predicted phases of these elements, in the same method. Most of those were relaxed by a learned potential and then loosely by DFT, which in a few left the potential's cell as it was.", "The energies of the metals with a U, and of O₂, F₂ and Cl₂, each have a shift that is fitted to measured formation enthalpies.", "The density takes Pu's mass number as 244.", "A label such as Pu1 counts that element's sites, in the structure's order.", "The formation energy is relative to bcc Rb, fcc Pb, Pu's fitted energy and O₂'s fitted energy.", "Our list of phases has no other structure of this formula, so none was compared.", "The moments on plutonium are the spins alone, without the orbital moment, which opposes the spin and is usually as large or larger. The real moments on plutonium, and their order, may be quite different, or they may vanish.", "Plutonium has no stable isotope, so this crystal is radioactive.", "The formation energy isn't corrected for spin–orbit coupling.", "In our tests on NpO₂ and PuO₂, the gap in r²SCAN+U was 0.9 to 1.4 eV too narrow (against the measured gaps in McCleskey et al., J. Appl. Phys. 113, 013515, 2013).", "With spin–orbit coupling a gap in r²SCAN+U is usually too narrow, so it needn't be nearer the real one than the gap without.", "r²SCAN+U can choose the wrong magnetic order, or give one to a crystal that really has none."], "caution": "Some of these results are doubtful; see the notes after them.", "values": {"formation_energy_eV_per_atom": -2.285, "energy_above_hull_meV_per_atom": 66, "band_gap_eV": 1.53, "gap_is_direct": true, "least_direct_gap_eV": 1.53, "density_g_per_cm3": 7.09, "volume_Å3_per_atom": 16.94, "magnetic_order": "ferrimagnetic", "kind_of_order_is_decided_in_this_method": false, "net_moment_μB_per_formula_unit": 2.0, "band_gap_with_spin_orbit_eV": 1.08, "dimensions_of_bonding": 3, "is_polar": false, "nearest_neighbours_Å": {"Pu–O": 1.77, "Pb–O": 2.63, "Rb–O": 2.76}, "neighbours": {"Rb": "9 O at 2.76 to 3.30 Å", "Pb": "10 O (8 at 2.63 to 2.72 and 2 at 3.15 Å)", "Pu1 and Pu2": "6 O (2 at 1.82 to 1.83 and 4 at 2.07 to 2.14 Å, the nearest two 180° apart) [PuO₆ octahedron, uneven bonds, angles 87 to 93°]", "Pu3": "6 O (2 at 1.77, 2 at 2.24 and 2 at 2.27 Å, the nearest two 180° apart) [PuO₆ octahedron, uneven bonds, angles 83 to 97°]", "O1": "2 Pu at 2.12 and 2.14 Å (137° apart) and 2 Rb at 3.14 and 3.15 Å", "O2 and O3": "1 Pu at 1.82 to 1.83 Å, 1 Pb at 2.68 to 2.72 Å and 2 Rb at 3.17 to 3.30 Å", "O4 and O5": "2 Pu at 2.07 to 2.27 Å (128 to 129° apart), 1 Pb at 2.63 to 2.67 Å and 1 Rb at 3.06 to 3.07 Å", "O6": "1 Pu at 1.77 Å, 1 Rb at 2.76 Å and 1 Pb at 3.15 Å"}, "shortest_distances_of_other_pairs_Å": {"Pb–Pu": 3.6, "Pu–Pu": 3.91}, "lowest_mixture_of_other_formulas": [{"formula": "Rb2Pu2O7", "space_group": "P-1", "share_of_atoms": 0.611, "formation_energy_eV_per_atom": -2.572, "structure_is_by_analogy": true}, {"formula": "PbO2", "space_group": "P4_2/mnm", "share_of_atoms": 0.167, "formation_energy_eV_per_atom": -1.063, "structure_is_from": "the Materials Project"}, {"formula": "PuO2", "space_group": "Fm-3m", "share_of_atoms": 0.167, "formation_energy_eV_per_atom": -3.613, "structure_is_from": "the Materials Project"}, {"formula": "O2", "share_of_atoms": 0.056}], "energy_above_that_mixture_meV_per_atom": 66}, "structure": {"cell": {"a": 7.206, "b": 7.332, "c": 7.346, "alpha": 65.25, "beta": 65.02, "gamma": 65.05}, "sites": [["Rb", "2i", 0.3424, 0.3961, 0.3998], ["Pb", "1a", 0, 0, 0], ["Pu", "1b", 0, 0, 0.5], ["Pu", "1c", 0, 0.5, 0], ["Pu", "1d", 0.5, 0, 0], ["O", "2i", 0.0031, 0.6871, 0.6841], ["O", "2i", 0.199, 0.9821, 0.6037], ["O", "2i", 0.2037, 0.5983, 0.9808], ["O", "2i", 0.2261, 0.2558, 0.8799], ["O", "2i", 0.2339, 0.8775, 0.2549], ["O", "2i", 0.4953, 0.1368, 0.1513]], "relaxed_in": "r²SCAN+U (U = 1 eV on Pu)", "before_relaxation": {"source": "a calculated one from the Alexandria database", "space_group": "R-3m", "cell": {"a": 8.079, "c": 17.548}, "sites": [["Rb", "6c", 0, 0, 0.3857], ["Pb", "3a", 0, 0, 0], ["Pu", "9d", 0.5, 0, 0.5], ["O", "18h", 0.1257, 0.8743, 0.158], ["O", "18h", 0.1591, 0.8409, 0.7266]]}}, "notes_on_the_results": {"notes": ["The crystal's relaxation moved far from the starting structure.", "The crystal's relaxation began in space group R-3m with 18 atoms in the primitive cell, and didn't keep that symmetry.", "Through its 10 O, Pb shares faces with 2 Pu, and edges with 4 Pu. Through their 6 O, Pu1 and Pu2 each share edges with 2 Pb, and corners with 4 Pu (Pu–O–Pu 128 to 137°). Through its 6 O, Pu3 shares faces with 2 Pb, and corners with 4 Pu (Pu–O–Pu 128 to 129°). That count leaves out Rb.", "The magnetic order is undecided, since the lowest states are too close to rank with confidence.", "The gap depends on the order: in r²SCAN+U and on the same k-points, another state, with opposed spins and no net moment, has a gap that is 0.06 eV wider.", "Occupations of the f shells' natural orbitals, out of 1 for each spin, with U = 1 eV on Pu: Pu2, majority 0.99, 0.63, 0.46, 0.39, 0.26, 0.25, 0.17 and minority 0.56, 0.31, 0.27, 0.22, 0.21, 0.17, 0.00; Pu3, majority 0.99, 0.97, 0.67, 0.33 × 2, 0.14 × 2 and minority 0.59, 0.25 × 2, 0.13, 0.11, 0.05, 0.00; Pu1, majority 0.99, 0.63, 0.48, 0.41, 0.26, 0.25, 0.17 and minority 0.56, 0.29, 0.28, 0.21, 0.20, 0.16, 0.00. These 5f orbitals are found without spin–orbit coupling, which would mix them, so the real states are combinations of them.", "The electrons with a U may settle in several states, and this is the lowest that a search found in this cell. The orbitals with a U have less symmetry than the starting structure, and the atoms were free to follow. An order of f orbitals can distort a crystal far more here than it really does.", "The band gap is direct, at the zone-boundary point k = (0.5, 0.5, 0.5). Both edges of the gap belong to the majority spin. Here k is in the reciprocal axes of the conventional cell."]}, "run_times": {"relaxation_and_ground_state": ["The learned potential PET-OMat, first guess at the structure, which DFT may not use (18 atoms): 12 s on 4 vCPUs (AMD EPYC).", "r²SCAN+U single point, 9 runs (18 atoms, 3×3×3 k-mesh): from 23 s (light settings) to 6.6 min (spin-polarised) on 4 vCPUs (Intel Xeon), summing to 23 min.", "r²SCAN+U single point, 39 runs: from 14 s (18 atoms, 3×3×3 k-mesh, spin-polarised, light settings) to 3.7 min (36 atoms, 72 k-points, spin-polarised) on 16 vCPUs (Intel Xeon), summing to 34 min.", "r²SCAN+U search for the lowest filling of the orbitals, 3 runs (18 atoms, spin-polarised, light settings): from 30 s (12 k-points) to 3.2 min (2×2×2 k-mesh) on 4 vCPUs (Intel Xeon), summing to 5.9 min.", "r²SCAN+U relaxation, 5 runs (18 atoms, spin-polarised): from 2.3 min (5×5×5 k-mesh, 2 steps) to 28 min (4×4×4 k-mesh, 24 steps) on 16 vCPUs (Intel Xeon), summing to 57 min.", "r²SCAN+U relaxation, unconverged (18 atoms, 5×5×5 k-mesh, spin-polarised, 30 steps): 67 min on 16 vCPUs (Intel Xeon).", "r²SCAN+U single point with band energies, 4 runs (18 atoms, spin-polarised): from 21 s (3×3×3 k-mesh, bands at 15 k-points) to 2.7 min (144 k-points, bands at 154 k-points) on 16 vCPUs, summing to 5.3 min.", "r²SCAN+U+SOC single point with band energies, 2 runs (18 atoms, 3×3×3 k-mesh): 5.3 min (bands at 15 k-points) and 9.8 min (with a search for the band edges over many further k-points) on 16 vCPUs.", "Together these used 50 vCPU-hours."]}}